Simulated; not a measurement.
{"formula": "C14H8Cl2", "space_group": "P-1", "property": "refractive index and optical absorption", "method": {"name": "r²SCAN+rVV10 by independent particles, moved to HSE06's gap, without excitons, local fields, phonons or spin–orbit coupling", "program": "dft", "known_error": "In our tests on three crystals of molecules or rare-gas atoms the refractive index was 6 to 9% too high, partly because their relaxed cells are denser than the measured ones."}, "notes": ["Local fields, which are strong in a molecule or a molecular ion, would lower the index most along its bonds, and can halve the birefringence.", "The onsets rest on HSE06's gap, which is too narrow in such crystals, and leave out excitons, which lower a real edge and so take back much of that error, or reverse it. In our two tests, that gap lay 0.3 and 0.4 eV above the measured edge of absorption.", "Coordinates of k are in the reciprocal axes of the conventional cell."], "caution": "The crystal's structure or ground state is in some doubt; see the notes after the results.", "structure": {"cell": {"a": 3.78, "b": 8.586, "c": 16.255, "alpha": 105.49, "beta": 90.56, "gamma": 100.13}, "sites": [["C", "2i", 0.0341, 0.3473, 0.4473], ["C", "2i", 0.034, 0.7186, 0.0236], ["C", "2i", 0.047, 0.2907, 0.8959], ["C", "2i", 0.0987, 0.8393, 0.1762], ["C", "2i", 0.125, 0.646, 0.4747], ["C", "2i", 0.1609, 0.4875, 0.4201], ["C", "2i", 0.2527, 0.7879, 0.4468], ["C", "2i", 0.2664, 0.8578, 0.0103], ["C", "2i", 0.3225, 0.4806, 0.3411], ["C", "2i", 0.3241, 0.9753, 0.1665], ["C", "2i", 0.3569, 0.872, 0.929], ["C", "2i", 0.4054, 0.7755, 0.3701], ["C", "2i", 0.4155, 0.9904, 0.084], ["C", "2i", 0.4389, 0.6201, 0.3164], ["H", "2i", 0.03, 0.8309, 0.2396], ["H", "2i", 0.0816, 0.3802, 0.0316], ["H", "2i", 0.2276, 0.3977, 0.8876], ["H", "2i", 0.2254, 0.907, 0.4875], ["H", "2i", 0.353, 0.3622, 0.3003], ["H", "2i", 0.4372, 0.0742, 0.2218], ["H", "2i", 0.4401, 0.389, 0.7446], ["H", "2i", 0.5032, 0.8859, 0.3506], ["Cl", "2i", 0.076, 0.1565, 0.3811], ["Cl", "2i", 0.1768, 0.7122, 0.8403]], "relaxed_in": "r²SCAN+rVV10", "starting_structure": "a measured one from the Crystallography Open Database"}, "values": {"refractive_index_at_long_wavelengths": 2.06, "electronic_permittivity": 4.24, "refractive_index_at_589_nm": 2.3, "refractive_index_at_589_nm_by_polarisation": {"at 25° from a": 1.75, "at 49° from b": 2.45, "at 40° from c": 2.61}, "birefringence_at_long_wavelengths": 0.712, "birefringence_at_589_nm": 0.86, "abbe_number": null, "onset_of_direct_absorption_at_1_per_μm_eV": 2.35, "onset_above_band_gap_eV": 0.09, "onset_of_direct_absorption_at_10_per_μm_eV": 2.49, "direct_absorption_at_589_nm_per_μm": 0, "efficiency_of_an_ideal_solar_cell_0.5_μm_thick_by_direct_absorption_percent": 13.3}, "ground_state": {"method": "r²SCAN+rVV10", "program": "dft", "energy_above_hull_meV_per_atom": 172, "magnetic_order": "none"}, "notes_on_the_results": {"notes": ["Every transition is moved up by 0.55 eV, which makes the least direct gap 2.35 eV, as in HSE06. The band gap in HSE06 is 2.26 eV, and without phonons nothing is absorbed between the two.", "The transition across r²SCAN+rVV10's least direct gap, at the zone-boundary point k = (0, 0.5, −0.5), is weak: its Kane energy 2|p|²/m is 0.23 eV, as a mean over polarisations. The first transition at that point whose mean Kane energy is 1 eV or more lies 1.49 eV higher.", "Some polarisation reaches 1 per μm at 2.35 eV, and each has done so by 2.84 eV. But they don't all reach it at once until 4.00 eV.", "Up to 9 eV, the mean ε₂, smoothed by 0.1 eV, has 5 peaks, of which the lowest in energy and the most prominent are 2.1 at 3.0 eV, 14 at 4.1 eV, 3.1 at 5.5 eV and 3.1 at 7.5 eV.", "The mean index rises by 0.1292 from 656 to 486 nm, for an Abbe number of 10.1, which doesn't count, since the crystal absorbs at or near those wavelengths.", "Sunlight (AM1.5G) offers 9.6 mA/cm² above the band gap of 2.26 eV, of which a film 500 nm thick on a mirror, with no reflection at its front, absorbs 7.4 by direct transitions. With only the radiative loss of a perfect absorber with that gap, a film's efficiency would be 13.3%.", "The remaining notes are on the crystal's structure and ground state.", "Its volume ends 6% smaller than in the measured structure from which it began. The calculation leaves out thermal and zero-point expansion.", "In our tests on crystals of molecules, so narrow a gap in r²SCAN+rVV10 was typically 25 to 40% narrower than HSE06's, which may itself be too narrow."]}, "run_times": {"this_property": ["HSE06 single point with band energies (48 atoms, 24 k-points, bands at 5 k-points): 20 s on 32 vCPUs (AMD EPYC).", "r²SCAN+rVV10 single point with independent-particle optics (48 atoms, 42 k-points, 197 bands, k·p interpolation between the k-points): 32 s on 16 vCPUs (AMD EPYC).", "r²SCAN+rVV10 single point with independent-particle optics (48 atoms, 42 k-points, 1 k-point for the optics, 63 empty bands): 32 s on 16 vCPUs (Intel Xeon).", "Together these used 28 vCPU-minutes."]}}